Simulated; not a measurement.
{"formula": "Mg2BrCl3", "space_group": "R-3m", "property": "orbital make-up of the electronic states", "method": {"name": "r²SCAN+rVV10, with Löwdin's projections of the states", "program": "our DFT code", "known_error": "In our tests on 61 crystals, our DFT code and VASP agreed within 0.05 eV on a centre and 1 point on a share nine times in ten, but another choice of orbitals often changes a share by 10 to 60% of itself, and typically moves a centre by 0.1 eV, or by 0.3 for an early metal's d and 0.7 for a metal's p."}, "notes": ["Our DFT code projects the states on free atoms' orbitals, made orthogonal by Löwdin's method, and our own script averages over energy, so counts and shares are approximate.", "A shell's centre is the mean energy of the middle 80% of its filled states, over all its element's atoms, and its marks are the means around their 10% and 90% points. Its count includes its share of the bonds, so a formally empty shell has one too.", "Energies are from the valence-band top, and states are counted down to −17 eV. A shell may have gaps between its marks, so its centre is a mean and needn't be a level. Weight in a distant band can pull a mark far out, and the centre too.", "The shares of the highest filled and the lowest empty state are means over any states that are degenerate with them. Those within 0.3 eV can differ, since a flatter band nearby can outweigh that state.", "These states are calculated without spin–orbit coupling, which would split Br 4p.", "The remaining notes are on the crystal's structure and ground state.", "The gap of a halide in r²SCAN+rVV10 is typically 25 to 35% too narrow, by our tests."], "caution": "Some of these results are doubtful; see the notes after them.", "structure": {"cell": {"a": 7.346, "c": 18.01}, "sites": [["Mg", "3a", 0, 0, 0], ["Mg", "9e", 0.5, 0, 0], ["Br", "6c", 0, 0, 0.2459], ["Cl", "18h", 0.1657, 0.8343, 0.5921]], "relaxed_in": "r²SCAN+rVV10", "starting_structure": "a calculated one from the Alexandria database"}, "values": {"filled_shells": {"Br 4p": {"electrons_per_atom": 5.7, "centre_eV": -0.98, "lower_mark_eV": -2.9, "upper_mark_eV": -0.3}, "Cl 3p": {"electrons_per_atom": 5.7, "centre_eV": -1.78, "lower_mark_eV": -3.2, "upper_mark_eV": -0.6}}, "shares_within_0.3_eV_of_the_valence_band_top_percent": {"Br 4p": 55, "Cl 3p": 44, "the rest": 1}, "shares_within_0.3_eV_of_the_conduction_band_bottom_percent": {"Cl 3p": 7, "Br 4p": 3, "the rest": 90}, "shares_of_the_highest_filled_state_percent": {"Cl 3p": 53, "Br 4p": 46, "the rest": 1}, "shares_of_the_lowest_empty_state_percent": {"Cl 3p": 5, "Br 4p": 3, "the rest": 92}}, "ground_state": {"method": "r²SCAN+rVV10", "program": "our DFT code", "energy_above_hull_meV_per_atom": 5, "magnetic_order": "none"}, "notes_on_the_results": {"notes": ["The rest of the states lies in shells that aren't named, such as most elements' outer s, or in no orbital, as between the atoms. At the conduction-band bottom it is so large that the named shells are a poor description. Most metals' empty p shells aren't projected on, so their neighbours' counts and shares take in part of that weight."]}, "run_times": {"this_property": ["Our DFT code, r²SCAN+rVV10 single point with density of states (12 atoms, 5×5×5 k-mesh, 10×10×10 k-mesh for the density of states): 27 s on 16 vCPUs (Intel Xeon)."]}}